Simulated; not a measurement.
{"formula": "Mg2GeS4", "space_group": "Pnma", "property": "point defect", "of": {"defect": "Fe on Mg's site", "site": ["Mg", "4a", 0, 0, 0]}, "method": {"name": "HSE06 supercell at one k-point, with the atoms held where r²SCAN left them after a search in PBEsol, and corrected for its size", "program": "VASP 6.6.1, with our DFT code for the band gap and the permittivities, and pydefect 0.10.1 for the correction", "known_error": "Twelve levels of V to Ni in five semiconductors, none an oxide or halide, lay 0.2 eV too near the valence band on average and up to 0.75."}, "notes": ["VASP then ran HSE06 on five of the defect's structures and on the perfect cell, with the atoms held. Those are the states that were stable in r²SCAN or might become so, with any other spin that lay lowest in PBEsol but that neither of the two could hold, and the hybrid hasn't tested any other charge. The valence-band top is the perfect cell's highest level, moved by r²SCAN's step from its k-point to the true top, and the gap of 3.5 eV is HSE06's by our DFT code.", "Where Fe has a partly filled d or f shell, its levels are less sure, since its structures and spins come from semilocal functionals, and a hybrid too can misplace such a shell.", "An electron that might trap itself beside it wasn't sought. Only the nearest neighbours are listed, so longer bonds may be left out.", "The remaining notes are on the crystal's structure and ground state.", "The gap in r²SCAN is typically 20 to 30% too narrow, by our tests."], "caution": "Some of these results are doubtful; see the notes after them.", "values": {"host_band_gap_eV": 3.5, "stable_charges": [1, 0, -1], "transition_levels": [{"charges": "+1/0", "above_valence_band_eV": 0.79, "below_conduction_band_eV": 2.7}, {"charges": "0/-1", "above_valence_band_eV": 3.46, "below_conduction_band_eV": 0.04}]}, "structure": {"cell": {"a": 12.83, "b": 7.463, "c": 6.024}, "sites": [["Mg", "4a", 0, 0, 0], ["Mg", "4c", 0.2307, 0.25, 0.4957], ["Ge", "4c", 0.4107, 0.25, 0.913], ["S", "4c", 0.0685, 0.25, 0.744], ["S", "4c", 0.4075, 0.25, 0.2763], ["S", "8d", 0.167, 0.5179, 0.2492]], "relaxed_in": "r²SCAN", "starting_structure": "a calculated one from the Materials Project"}, "ground_state": {"method": "r²SCAN", "program": "our DFT code", "energy_above_hull_meV_per_atom": 0, "magnetic_order": "none"}, "notes_on_the_results": {"notes": ["Charges from +2 to −2 were calculated, in a supercell of 56 atoms whose images lie 9.6 Å apart. There, at one mean-value k-point, away from Γ, VASP relaxed 28 defect structures with PBEsol, and then, with r²SCAN, the best at each charge that the defect held. A relaxation stops, often at its first step in the second functional, once it is predicted to gain under 4 meV more in the first or 8 meV in the second, and that gain is counted. One that runs out of steps may have up to 50 meV left. The size correction (after Kumagai and Oba) uses a static permittivity of 8.8 to 10.0 by axis. Of two sites it is on the one that is lowest at a charge of 0, by 0.65 eV in PBEsol. Its other charges were started only there, and on another site its levels may differ.", "As the Fermi level rises through the gap, the defect's charge goes from +1 to 0, then −1. (+1/0) lies 0.79 eV above the valence-band top and 2.70 eV below the conduction-band bottom. (0/−1) lies 3.46 eV above the valence-band top and 0.04 eV below the conduction-band bottom.", "Counting from the valence-band top, the study from r²SCAN's energies, in the same gap, has (+2/+1) at 0.03 eV; (+1/0) at 1.19 eV; (0/−1) at 3.06 eV.", "At a charge of 0, with four unpaired electrons and 95% of the atoms' spin on one Fe, it has 6 S at 2.52 to 2.56 Å, where Mg had 6 S at 2.58 to 2.62 Å. At a charge of −1, with three unpaired electrons and 93% of the atoms' spin on one Fe, it has 6 S at 2.45 to 2.57 Å, where Mg had 6 S at 2.58 to 2.62 Å. At a charge of +1, with five unpaired electrons and 87% of the atoms' spin on one Fe, it has 6 S at 2.51 Å, where Mg had 6 S at 2.58 to 2.62 Å.", "In r²SCAN another spin lay about as low at a charge of +2. The hybrid may not have been run with that spin, so such a charge may be more stable than it seems here.", "The level (0/−1) lies so near the conduction-band bottom that the charge −1 may not be stable. HSE06 often makes so wide a gap too narrow, by a few tenths of an eV or, in the widest, by over 2 eV, so levels may lie further from one edge or both than is given, and one just inside the true gap may be missed."]}, "run_times": {"this_property": ["Our DFT code, r²SCAN single point (28 atoms, 18 k-points): 12 s on 4 vCPUs (AMD EPYC).", "Our DFT code, HSE06 single point with band energies (28 atoms, 18 k-points, bands at 1 k-point): 98 s on 32 vCPUs (AMD EPYC).", "Our DFT code, r²SCAN single point with band energies (28 atoms, 32 k-points, bands at 4 k-points): 22 s on 4 vCPUs (AMD EPYC).", "Our DFT code, r²SCAN DFPT Γ-point phonons, permittivity and Born charges with their ground state (28 atoms, 36 k-points, further k-points of its own for the field's response): 2.9 min on 16 vCPUs (AMD EPYC).", "pydefect, finite-size charge corrections, 36 runs: 2 to 3 s each on 4 vCPUs, summing to 88 s.", "Its runs, timed or not, include those on the perfect crystal, and the semilocal search for the defect's structures."]}}